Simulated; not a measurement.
{"formula": "BaSiF6", "space_group": "R-3m", "property": "point defect", "of": {"defect": "Al on Si's site"}, "method": {"name": "DD-RSH-CAM supercell at one k-point, with the atoms held where r²SCAN left them after a search in PBEsol, and corrected for its size", "program": "VASP 6.6.1, with our DFT code for the band gap and the permittivities, and pydefect 0.10.1 for the correction", "known_error": "Four deep acceptors' levels were 0.4 to 1.2 eV deeper than measured."}, "notes": ["Charges from +1 to −1 were calculated, in a supercell of 64 atoms whose images lie 9.5 Å apart. There, at one mean-value k-point, away from Γ, VASP relaxed eight defect structures with PBEsol, and then, with r²SCAN, the best at each charge that the defect held. A relaxation stops, often at its first step in the second functional, once it is predicted to gain under 4 meV more in the first or 8 meV in the second, and that gain is counted. One that runs out of steps may have up to 50 meV left. The size correction (after Kumagai and Oba) uses a static permittivity of 7.1 to 7.4 by axis.", "Only the nearest neighbours are listed, so longer bonds may be left out.", "In our tests on seven alkali halides, DD-RSH-CAM's gap was within 0.45 eV of the measured one in five, and 0.8 and 1.3 eV too wide in the two fluorides. So this gap may be too wide, and levels may lie nearer one edge or both than is given.", "The remaining notes are on the crystal's structure and ground state.", "The gap of a halide in r²SCAN is typically 25 to 35% too narrow, by our tests."], "caution": "Some of these results are doubtful; see the notes after them.", "values": {"host_band_gap_eV": 14.46, "stable_charges": [0, -1], "further_charges_may_be_stable": true, "transition_levels": [{"charges": "0/-1", "above_valence_band_eV": 3.98, "below_conduction_band_eV": 10.49}]}, "structure": {"cell": {"a": 7.199, "c": 6.981}, "sites": [["Ba", "3a", 0, 0, 0], ["Si", "3b", 0, 0, 0.5], ["F", "18h", 0.1099, 0.8901, 0.643]], "relaxed_in": "r²SCAN", "starting_structure": "a measured one from the Crystallography Open Database"}, "ground_state": {"method": "r²SCAN", "program": "our DFT code", "energy_above_hull_meV_per_atom": 0, "magnetic_order": "none"}, "notes_on_the_results": {"notes": ["VASP then ran DD-RSH-CAM on three of the defect's structures and on the perfect cell, with the atoms held. Those are the states that were stable in r²SCAN or might become so, and the hybrid hasn't tested any other charge. The valence-band top is the perfect cell's highest level, moved by r²SCAN's step from its k-point to the true top, and the gap of 14.5 eV is DD-RSH-CAM's by our DFT code. DD-RSH-CAM's share of exact exchange falls from 100% at short range to 46% at long range, which is the inverse of the crystal's electronic permittivity, and is half way between at 0.3 Å.", "As the Fermi level rises through the gap, the defect's charge goes from 0 to −1. (0/−1) lies 3.98 eV above the valence-band top and 10.49 eV below the conduction-band bottom. No positive state was found to be stable in the gap (but no starting structure put a second hole into the first one's distortion).", "Counting from the valence-band top, the study from r²SCAN's energies, in HSE06's gap of 10.2 eV, has (0/−1) at 2.63 eV. That puts (0/−1) 7.53 eV below HSE06's conduction-band bottom. That study's energy at a charge of 0 isn't plain r²SCAN's, whose self-interaction tends to spread a carrier. The trapped hole's energy is taken from its orbital, as calculated in the same structure without that carrier.", "At a charge of −1, it has 6 F at 1.81 Å, where Si had 6 F at 1.69 Å. At a charge of 0, with one unpaired electron and 98% of the atoms' spin on two F, it has 6 F at 1.74 to 1.87 Å, where Si had 6 F at 1.69 Å.", "At a charge of 0, DD-RSH-CAM leaves a force of 0.7 eV/Å, net of any in the perfect cell, on an atom, so that state might gain up to some tenths of an eV by relaxing. With self-interaction taken out, the study in r²SCAN traps a hole 2.63 eV from the valence-band top, at a charge of 0. Methods can differ by half an eV or more on such a carrier, even on one structure."]}, "run_times": {"this_property": ["Our DFT code, r²SCAN DFPT permittivity and Born charges with their ground state (8 atoms, 100 k-points, further k-points of its own for the field's response): 15 s on 4 vCPUs (AMD EPYC).", "Our DFT code, RPA@r²SCAN dielectric matrix at one q-point with its ground state (8 atoms, 2×2×2 k-mesh, 938 empty bands, 150 eV screening cutoff): 6 s on 16 vCPUs (AMD EPYC).", "Our DFT code, DD-RSH-CAM single point (8 atoms, 54 k-points): 14 s on 16 vCPUs (AMD EPYC).", "Our DFT code, r²SCAN single point (8 atoms, 100 k-points): 5 s on 4 vCPUs (AMD EPYC).", "Our DFT code, HSE06 single point (8 atoms, 54 k-points): 10 s on 16 vCPUs (AMD EPYC).", "Our DFT code, r²SCAN single point with band energies (8 atoms, 160 k-points, bands at 4 k-points): 6 s on 4 vCPUs (AMD EPYC).", "Our DFT code, r²SCAN DFPT Γ-point phonons, permittivity and Born charges with their ground state (8 atoms, 100 k-points, further k-points of its own for the field's response): 11 s on 16 vCPUs (AMD EPYC).", "pydefect, finite-size charge corrections, 16 runs: 2 to 3 s each on 4 vCPUs (AMD EPYC), summing to 37 s.", "Its runs, timed or not, include those on the perfect crystal, and the semilocal search for the defect's structures."]}}